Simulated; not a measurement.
{"series": "O between two crystals of Al3Zr(114)", "what_changes": "its amount", "about": "These values are gathered from the members' own records, and the series may have further members that aren't given here. A pair of members is compared in the methods that have both. The methods disagree on it if two put it in opposite orders, each by more than any stated margin, and it's otherwise too close to tell if one is within that margin. Signs are counted likewise. A percentage is null where the mean size is within the margin. Agreement between methods doesn't show that they're right.", "quantities": [{"quantity": "the specific resistance at 300 K, in fΩ m²", "methods_and_checks": ["Landauer transmission at zero bias between perfect leads, by plane-wave DFT, with every method on one structure. The value is 1/G − (1/G₁ + 1/G₂)/2, where G₁ and G₂ are the ballistic conductances of the two leads alone. A join with foreign atoms is in the lowest form that was found with the conductors' faces free to rearrange, and not as a process would leave it. Leads of one conductor are aligned or twinned, so their clean join has no ordinary grain boundary and little or no resistance, whereas two conductors' has its own. Its values can differ twofold between nearly tied forms, or between repeats. This method missed its lab check. On sharp joins of 27 pairs of elemental metals, the main method differed from the resistances measured in cold, mostly sputtered multilayers by a factor of 1.8 on average, with 16 too high, and several off by over threefold. A magnet counted by a quarter of the sum of its two spins' resistances. Without the 4 pairs that mix most in those samples the mean factor was 1.6. Where two pairs' measurements differ by over 75%, it ordered them rightly 83% of the time. Through a layer of h-BN it was many orders of magnitude under the one measurement, whose transferred sheet may not have been in clean contact. We found no usable measurement for a conducting liner, a residue or a compound's join."], "members": [{"member": "about 3 O atoms per nm²", "note": "It has 2.6 per nm². From the bottom up, the repeat's layers of atoms around the O are 12 Al + 4 Zr / 12 Al + 4 Zr / 12 Al + 4 Zr + 2 O (over 0.6 Å) / 1 O / 12 Al + 4 Zr / 12 Al + 4 Zr, with 2.4, 2.4, 1.7, 0.8 and 2.4 Å between their mean heights. The plane there that the fewest bonds between the leads' atoms cross has 91% as many as in the lower crystal, counting a bond as fading from 2.92 to 3.26 Å. Other forms, in r²SCAN: 1.35 (0.03 J/m² higher) and 1.51 (0.04 J/m² higher).", "r²SCAN": 1.36, "PBEsol": 1.36, "LAK": 1.37}, {"member": "about 7.5 O atoms per nm²", "note": "It has 7.7 per nm². From the bottom up, the repeat's layers of atoms around the O are 12 Al + 4 Zr / 12 Al + 4 Zr / 4 O / 1 O / 12 Al + 4 O + 4 Zr (over 0.9 Å) / 12 Al + 4 Zr / 12 Al + 4 Zr, with 2.4, 0.9, 1.0, 0.8, 2.3 and 2.4 Å between their mean heights. The plane there that the fewest bonds between the leads' atoms cross has 58% as many as in the lower crystal, counting a bond as fading from 2.92 to 3.26 Å. Other forms, in r²SCAN: 2.1 (0.01 J/m² higher) and 2.75 (0.02 J/m² higher).", "r²SCAN": 2.57, "PBEsol": 2.55, "LAK": 2.57}], "agreement": {"margin": 0.02, "all methods": {"on_each_member's_sign": {"agree": 2, "disagree": 0}, "on_each_pair's_order": {"agree": 1, "disagree": 0}}, "PBEsol against r²SCAN": {"on_each_member's_sign": {"agree": 2, "disagree": 0}, "on_each_pair's_order": {"agree": 1, "disagree": 0}, "mean_difference": -0.01, "mean_absolute_difference_as_percent_of_the_mean_size": 0.5, "mean_absolute_difference_in_changes_between_members_as_percent_of_their_mean_size": 1.7}, "LAK against r²SCAN": {"on_each_member's_sign": {"agree": 2, "disagree": 0}, "on_each_pair's_order": {"agree": 1, "disagree": 0}, "mean_difference": 0.005, "mean_absolute_difference_as_percent_of_the_mean_size": 0.3, "mean_absolute_difference_in_changes_between_members_as_percent_of_their_mean_size": 0.8}}}, {"quantity": "the least work of separation that was found, with the foreign atoms free to take either face, in J/m²", "methods_and_checks": ["Plane-wave DFT, at 0 K, with the other methods as single points. A join with foreign atoms is in the lowest form that was found with the conductors' faces free to rearrange, and not as a process would leave it. Leads of one conductor are aligned or twinned, so their clean join has no ordinary grain boundary and little or no resistance, whereas two conductors' has its own. Its values can differ twofold between nearly tied forms, or between repeats. The work of separation is the least that was found for a cut at the join, with the foreign atoms free to take any place on either face, so a fast crack may need more. The leads' atoms only relax after each such move, though that can rebuild a face. None comes from or goes to the bulk on parting, so the faces keep any vacancies of the join. Works of adhesion missed our lab check, on 12 similar pairs, nearly all with Cu. Clean cells at 0 K differed from the measurements, most of which were made hot, by 99% of their size on average (10 too high)."], "members": [{"member": "about 3 O atoms per nm²", "note": "It has 2.6 per nm². From the bottom up, the repeat's layers of atoms around the O are 12 Al + 4 Zr / 12 Al + 4 Zr / 12 Al + 4 Zr + 2 O (over 0.6 Å) / 1 O / 12 Al + 4 Zr / 12 Al + 4 Zr, with 2.4, 2.4, 1.7, 0.8 and 2.4 Å between their mean heights. The plane there that the fewest bonds between the leads' atoms cross has 91% as many as in the lower crystal, counting a bond as fading from 2.92 to 3.26 Å.", "r²SCAN": 2.39, "PBEsol": 2.54, "RPBE": 1.95}, {"member": "about 7.5 O atoms per nm²", "note": "It has 7.7 per nm². From the bottom up, the repeat's layers of atoms around the O are 12 Al + 4 Zr / 12 Al + 4 Zr / 4 O / 1 O / 12 Al + 4 O + 4 Zr (over 0.9 Å) / 12 Al + 4 Zr / 12 Al + 4 Zr, with 2.4, 0.9, 1.0, 0.8, 2.3 and 2.4 Å between their mean heights. The plane there that the fewest bonds between the leads' atoms cross has 58% as many as in the lower crystal, counting a bond as fading from 2.92 to 3.26 Å. On parting, 1 Al of the leads moved by over 1 Å (up to 1.3), and the work includes whatever that rebuilding gains.", "r²SCAN": 1.67, "PBEsol": 1.77, "RPBE": 1.14}], "agreement": {"margin": 0.05, "all methods": {"on_each_member's_sign": {"agree": 2, "disagree": 0}, "on_each_pair's_order": {"agree": 1, "disagree": 0}}, "PBEsol against r²SCAN": {"on_each_member's_sign": {"agree": 2, "disagree": 0}, "on_each_pair's_order": {"agree": 1, "disagree": 0}, "mean_difference": 0.125, "mean_absolute_difference_as_percent_of_the_mean_size": 6.2, "mean_absolute_difference_in_changes_between_members_as_percent_of_their_mean_size": 6.9}, "RPBE against r²SCAN": {"on_each_member's_sign": {"agree": 2, "disagree": 0}, "on_each_pair's_order": {"agree": 1, "disagree": 0}, "mean_difference": -0.485, "mean_absolute_difference_as_percent_of_the_mean_size": 23.9, "mean_absolute_difference_in_changes_between_members_as_percent_of_their_mean_size": 12.5}}}]}